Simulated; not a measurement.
{"formula": "FeSbSe", "space_group": "P2_1/c", "property": "refractive index and optical absorption", "method": {"name": "r²SCAN by independent particles, moved to HSE06's gap, without excitons, local fields, phonons or spin–orbit coupling", "program": "dft", "known_error": "In our tests on 54 crystals with direct gaps over 1.2 eV, it missed the refractive index measured below the gap by 3% on average, while Abbe numbers were about a quarter too high, and absorption near the edge was often only half the measured."}, "notes": ["If p, d or f levels of Sb form a band edge, spin–orbit coupling mixes them, which can brighten a weak or forbidden transition, though not one that parity forbids, and can shrink the spread between polarisations.", "The onsets share the error of HSE06's gap. In our tests on eight compounds of Cr, Fe, Co or Ni without moments, HSE06's gap was always wider than the measured one, by 0.5 to 2.3 eV, about as much as it lay above plain r²SCAN's.", "Coordinates of k are in the reciprocal axes of the conventional cell."], "caution": "Some of these results are doubtful; see the notes after them.", "values": {"refractive_index_at_long_wavelengths": 4.33, "electronic_permittivity": 18.8, "refractive_index_at_589_nm": 5.35, "refractive_index_at_589_nm_by_polarisation": {"nearly perpendicular to the ab plane": 5.03, "along b": 5.24, "at 10° from a": 5.75}, "birefringence_at_long_wavelengths": 0.076, "birefringence_at_589_nm": 0.721, "abbe_number": null, "onset_of_direct_absorption_at_1_per_μm_eV": 1.48, "onset_above_band_gap_eV": 0.31, "onset_of_direct_absorption_at_10_per_μm_eV": 1.65, "direct_absorption_at_589_nm_per_μm": 25, "efficiency_of_an_ideal_solar_cell_0.5_μm_thick_by_direct_absorption_percent": 24.1}, "structure": {"cell": {"a": 6.205, "b": 6.099, "c": 6.211, "beta": 113.35}, "sites": [["Fe", "4e", 0.2096, 0.0089, 0.202], ["Sb", "4e", 0.3569, 0.638, 0.1248], ["Se", "4e", 0.1461, 0.1376, 0.8278]], "relaxed_in": "r²SCAN", "starting_structure": "a calculated one from the Materials Project"}, "ground_state": {"method": "r²SCAN", "program": "dft", "energy_above_hull_meV_per_atom": 137, "magnetic_order": "none"}, "notes_on_the_results": {"notes": ["Every transition is moved up by 0.66 eV, which makes the least direct gap 1.43 eV, as in HSE06. The band gap in HSE06 is 1.17 eV, and without phonons nothing is absorbed between the two.", "The transition across r²SCAN's least direct gap, at the zone-boundary point k = (0.5, 0, 0), is weak: its Kane energy 2|p|²/m is 0.10 eV, as a mean over polarisations. The first transition at that point whose mean Kane energy is 1 eV or more lies 1.25 eV higher.", "Some polarisation reaches 1 per μm at 1.46 eV, and at 1.54 eV all of them do, a spread of 0.09 eV. The first polarisation lies at 15° from c and the last at 5° from a, 57° apart.", "Up to 8 eV, the mean ε₂, smoothed, has a peak of 27 at 3.5 eV.", "Light of 589 nm lies above the direct gap, so the index there is the real part of a complex one, which we haven't tested and which can change fast with the wavelength. The mean index rises by 0.4711 from 656 to 486 nm, for an Abbe number of 9.2, which doesn't count, since the crystal absorbs at or near those wavelengths.", "Sunlight (AM1.5G) offers 41.6 mA/cm² above the band gap of 1.17 eV, of which a film 500 nm thick on a mirror, with no reflection at its front, absorbs 30.2 by direct transitions. With only the radiative loss of a perfect absorber with that gap, a film's efficiency would be 24.1%.", "If this gap lies between the filled and the empty d levels of Fe, HSE06 may overstate it, since in pyrite it sets such levels over 1 eV farther apart than GW does (Zhang and Jiang, 2021, Front. Chem. 9, 747972). The onsets would then be too high, and the index too low.", "The remaining notes are on the crystal's structure and ground state.", "Without spin–orbit coupling, a narrow gap in r²SCAN of a compound of Sb, Te, Hg or Tl can be too wide as well as too narrow."]}, "run_times": {"this_property": ["HSE06 single point with band energies (12 atoms, 72 k-points, bands at 8 k-points): 45 s on 16 vCPUs (AMD EPYC).", "HSE06 single point (12 atoms, 72 k-points): 97 s on 16 vCPUs (AMD EPYC).", "r²SCAN single point with independent-particle optics, 2 runs (12 atoms, 150 k-points): 71 s (1 k-point for the optics, 37 empty bands) and 33 min (64 empty bands) on 4 vCPUs (Intel Xeon).", "Together these used 2.9 vCPU-hours."]}}